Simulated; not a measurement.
{"formula": "Sc6Sb5Te", "space_group": "C2/m", "property": "orbital make-up of the electronic states", "method": {"name": "r²SCAN+rVV10, with Löwdin's projections of the states", "program": "our DFT code", "known_error": "In our tests on 61 crystals, our DFT code and VASP agreed within 0.05 eV on a centre and 1 point on a share nine times in ten, but another choice of orbitals often changes a share by 10 to 60% of itself, and typically moves a centre by 0.1 eV, or by 0.3 for an early metal's d and 0.7 for a metal's p."}, "notes": ["Our DFT code projects the states on free atoms' orbitals, made orthogonal by Löwdin's method, and our own script averages over energy, so counts and shares are approximate.", "A shell's centre is the mean energy of the middle 80% of its filled states, over all its element's atoms, and its marks are the means around their 10% and 90% points. Its count includes its share of the bonds, so a formally empty shell has one too.", "Energies are from the Fermi level, and states are counted down to −17 eV. A shell may have gaps between its marks, so its centre is a mean and needn't be a level. Weight in a distant band can pull a mark far out, and the centre too.", "Densities of states are of both spins, and are converged to about 5%, except beside narrow peaks and in dips. Those at the Fermi level are averaged over about 0.1 eV, so beside a steep edge they take in its tail.", "The rest of the states lies in shells that aren't named, such as most elements' outer s, or in no orbital, as between the atoms. Most metals' empty p shells aren't projected on, so their neighbours' counts and shares take in part of that weight.", "The d shell of Sc is wide enough to take in part of the neighbours' states, so its weight in the filled states and at the Fermi level can be too high.", "These states are calculated without spin–orbit coupling, which would split Sb 5p and Te 5p."], "values": {"filled_shells": {"Sc 3d": {"electrons_per_atom": 1.8, "centre_eV": -2.62, "lower_mark_eV": null, "upper_mark_eV": -0.9}, "Sb 5s": {"electrons_per_atom": 1.6, "centre_eV": -9.73, "lower_mark_eV": -10.4, "upper_mark_eV": -8.5}, "Sb 5p": {"electrons_per_atom": 4.0, "centre_eV": -2.86, "lower_mark_eV": -4.6, "upper_mark_eV": -1.6}, "Te 5s": {"electrons_per_atom": 1.7, "centre_eV": -12.53, "lower_mark_eV": -12.6, "upper_mark_eV": -11.2}, "Te 5p": {"electrons_per_atom": 4.7, "centre_eV": -4.11, "lower_mark_eV": -5.1, "upper_mark_eV": -2.4}}, "states_at_the_fermi_level_per_eV_per_atom": 0.23, "mean_states_per_eV_per_atom_in_ranges_from_the_fermi_level": {"−1.5 to 0 eV": 0.19, "−0.3 to 0 eV": 0.19, "0 to 0.3 eV": 0.3, "0 to 1.5 eV": 0.91}, "shares_at_the_fermi_level_percent": {"Sc 3d": 81, "Sb 5p": 11, "Te 5p": 2, "the rest": 6}, "states_at_the_fermi_level_per_eV_per_atom_of_its_element": {"Sc 3d": 0.37, "Sb 5s": 0.001, "Sb 5p": 0.062, "Te 5s": 0.001, "Te 5p": 0.047}}, "structure": {"cell": {"a": 7.171, "b": 12.435, "c": 7.171, "beta": 109.44}, "sites": [["Sc", "4i", 0.2449, 0, 0.7521], ["Sc", "8j", 0.2457, 0.1696, 0.2463], ["Sb", "2a", 0, 0, 0], ["Sb", "4g", 0, 0.3355, 0], ["Sb", "4h", 0, 0.1671, 0.5], ["Te", "2d", 0, 0.5, 0.5]], "relaxed_in": "r²SCAN+rVV10", "starting_structure": "a calculated one from the Alexandria database"}, "ground_state": {"method": "r²SCAN+rVV10", "program": "our DFT code", "energy_above_hull_meV_per_atom": 0, "magnetic_order": "none"}, "notes_on_the_results": {"notes": ["Part of Sc 3d lies far down, among the s bands, which pull its lower mark down to −6.7 eV, so that isn't given as a value.", "Within 1.5 eV of the Fermi level the density of states, per eV and atom and averaged over about 0.1 eV, is highest (2.21) at the upper end of that range. Within 1.5 eV of the Fermi level it is lowest (0.11) at −0.75 eV."]}, "run_times": {"this_property": ["Our DFT code, r²SCAN+rVV10 single point with density of states (12 atoms, 6×6×6 k-mesh, 1,210-point k-mesh for the density of states): 63 s on 16 vCPUs (AMD EPYC)."]}}